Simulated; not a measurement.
{"formula": "Fe3Au2", "space_group": "I4/mmm", "property": "Mössbauer parameters", "of": {"nucleus": "197Au"}, "method": {"name": "r²SCAN", "program": "dft", "known_error": "Those of linear gold(I) were 11 to 38% too small, and those of square-planar gold(III) up to 1.9 mm/s off, most of all where the measured one is near zero. These runs use the DFT code's usual PAW data, as the ground state did."}, "notes": ["The hyperfine field rests on the calculated magnetic order, leaves out its orbital and dipolar parts, which can be as large, and isn't given as a value. It has hardly been tested at this nucleus, and may be several times off.", "Spin–orbit coupling is left out, which can move the gradients at and beside Au. In our tests it moved some heavy elements' by next to nothing, and Bi's in Bi₂Se₃ by over half.", "The gradients are those of the magnetic state, whose order, uneven filling of the orbitals or slight distortion can give a site a gradient or an asymmetry that the structure's symmetry forbids.", "The remaining notes are on the crystal's structure and ground state.", "r²SCAN puts the magnetic metals Cr, Fe and Co too low in energy beside many of their compounds, so one that has been made can seem unstable, most of all where that element is among its competing phases.", "r²SCAN can give a metal moments that are too large, or that the real one lacks, and can choose the wrong order."], "values": {"sites": {"Au": {"isomer_shift_mm_per_s": null, "quadrupole_splitting_mm_per_s": -0.57, "Vzz_1e21_V_per_m2": -5.34, "asymmetry": 0.11, "Vzz_axis": "along c (towards a neighbouring Fe)", "contact_hyperfine_field_T": null}}}, "structure": {"cell": {"a": 2.992, "c": 15.954}, "sites": [["Fe", "2a", 0, 0, 0], ["Fe", "4e", 0, 0, 0.4164], ["Au", "4e", 0, 0, 0.1863]], "relaxed_in": "r²SCAN", "starting_structure": "a calculated one from the Alexandria database"}, "ground_state": {"method": "r²SCAN", "program": "dft", "energy_above_hull_meV_per_atom": 29, "magnetic_order": "ferromagnetic"}, "notes_on_the_results": {"notes": ["The parameters are for atoms at rest. Velocities are for the γ ray of 77.3 keV. The splitting has the sign of eQVzz, for the ground level's tabulated quadrupole moment Q of +547 mb (Stone, IAEA, INDC(NDS)-0833, 2021).", "At Au the isomer shift comes out as +1.74 mm/s.", "At Au the calculation gives a contact hyperfine field of −125.7 T, counted as positive along the crystal's net spin moment.", "By Löwdin's projections in the DFT code, Au's d orbitals hold 9.71 electrons, and dxy + dx²−y² − (dxz + dyz)/2 − dz² is +0.02, with z along the axis of Vzz. These counts move charge from anions to cations, so they compare only between sites with like neighbours, and to about 0.03 electron. A positive imbalance makes Vzz more positive, but uneven p orbitals, which aren't counted, often outweigh it.", "The isomer shift is against a source in Pt, from the density at the nucleus by a straight line that is fitted to the measured shifts of 12 sites. It misses those by nearly a fifth of their range, so the shift isn't given as a value.", "The remaining notes are on the crystal's structure and ground state.", "The crystal's relaxation began in space group Immm with 5 atoms in the primitive cell, and ended within 0.03 Å of the higher symmetry of space group I4/mmm."]}, "run_times": {"this_property": ["r²SCAN single point with electric field gradients (5 atoms, 5,760 k-points, spin-polarised): 67 s on 16 vCPUs (Intel Xeon).", "r²SCAN single point with electric field gradients on a coarser k-mesh as a check (5 atoms, 2,700 k-points, spin-polarised): 3.7 min on 4 vCPUs (Intel Xeon).", "r²SCAN single point (5 atoms, 1,280 k-points, spin-polarised): 60 s on 4 vCPUs (AMD EPYC).", "Together these used 37 vCPU-minutes."]}}